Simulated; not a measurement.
{"step": "PF2* → PF* + F*", "face": "hexagonal MoSi₂(10-11)", "about": "Part of a network of reactions for the thermal atomic layer deposition of MoSi2 on itself. The slab was cut from the crystal at rev-vdW-DF2's lattice (a = 4.612, c = 6.600 Å), and is 6.8 Å thick, with its lowest 45% of atoms held and Si outermost. In rev-vdW-DF2 it had the lowest surface energy, by only 0.7%, of 24 endings of 6 low-index faces that aren't polar, each in its smallest cell, at chemical potentials midway between those of the film's equilibria with its two neighbouring solids. In rev-vdW-DF2's tests of this slab with Cl, CO and an adatom, a finer k-mesh than the energies' moved an energy of adsorption by up to 0.02 eV (1.5%), a wider cell (where the site was the same) by 0.02 eV (1.3%), and more held layers by 0.03 eV (2.0%), where the percentages are of those energies' mean size. The solid MoSi2 of a cycle's reactions is the usual form, against which this one's static energy is +0.028 eV an atom in rev-vdW-DF2. The film is taken to be this form of the crystal, though it may grow in another, or be amorphous.", "method": "Plane-wave PAW DFT in our DFT code. rev-vdW-DF2 made the structures and vibrations, from starts that learned potentials proposed, and r²SCAN+rVV10, optB88-vdW and RPBE are single points on those structures. optB88-vdW is close kin to rev-vdW-DF2, so their agreement shows little, and RPBE has no dispersion, so it binds large fragments too weakly. A star marks what is adsorbed. Each fragment is alone in its cell on a clean face, where a film that grows is crowded and rough. Energies are electronic, with no zero-point energy unless they say so. The slab is Mo18Si42, with its lowest 27 atoms held, in a cell of 1.07 nm² by 22.5 Å, with a dipole correction. Its k-mesh is 2×2 shifted for structures and 3×3 for energies, which are extrapolated from a Gaussian smearing of 0.2 eV. Each energy had a search for lower electronic states. rev-vdW-DF2's also tested for a magnet, and the other methods have spin only where it found one. Wavenumbers are with the slab held still, so by the reduced mass the stretch of a bond to one of its atoms is too low, by up to about half where that atom is much the lighter. Reactants and products are each at their lowest found, and apart, from runs that aren't among those timed here. Atoms count as bonded within 1.22 times the sum of their covalent radii plus 0.1 Å, and hollows of different stacking aren't told apart.", "search": "The learned potential PET-MAD began 18 scans and 40 guesses with the bonds half made, and refined the lowest, which it also tried at 24 other places. Another learned potential climbed from 32 copies of the lowest tops. DFT tried 2 of the lowest paths, and a lower one may exist. Moves between sites and conformers are taken to be faster than the step. One calculator jumped between all these structures, which is the likely cause of any warning on its trajectory's energy.", "known_errors": ["Against 15 barriers of small molecules on Ru, Rh, Ir and NiAl, derived from measurements (three are those of functionals that match molecular beams, one of them RPBE), the mean absolute error was 0.41 eV (46% of the mean size) in rev-vdW-DF2, 0.50 (55%) in r²SCAN+rVV10, 0.35 (39%) in optB88-vdW and 0.16 (18%) in RPBE. On average rev-vdW-DF2 put the 7 from the gas 0.56 eV (77%) too low, the 5 splittings on the surface 0.29 eV (31%) too low and the 3 recombinations 0.28 eV (22%) too high. In rev-vdW-DF2, 29 differences between them of over 0.2 eV (0.87 on average) were 58% off, and 86% had the right sign. So rev-vdW-DF2 missed our pass mark (0.2 eV and 25%, with differences under 50% off and 85% right in sign). RPBE met it. Trends between faces are barely tested. No measured case had a halogen, a precursor or a large ligand, or was on Mo or a silicide.", "A random 162 steps were searched again on PET-MAD alone, about three times as hard and from another seed. In rev-vdW-DF2 its top was over 0.1 eV lower (about 14% of a typical barrier) in 24, and that much higher in 11. Only 10 of the lower ones were converged saddles that lead to the products, and those were at most 0.5 eV lower.", "As a test of the program alone, VASP made r²SCAN+rVV10 single points on the same structures for 1099 steps of smaller fragments without spin. Its barriers differed from our DFT code's by a mean 0.004 eV (0.6% of their mean size), and by at most 0.03."], "outcome": "The top is a saddle that was converged on DFT's forces, with a negative curvature along its mode. DFT relaxations from its two sides gave the structures before and after it. Those could stop at 0.05 eV/Å, so either may be a shelf and no true minimum.", "top_above_the_reactants_eV": {"rev-vdW-DF2": 0.63, "r²SCAN+rVV10": 0.75, "optB88-vdW": 0.64, "RPBE": 0.73, "range": "0.12 eV, 17% of their mean size (0.12 eV without RPBE)"}, "reaction_energy_eV": {"rev-vdW-DF2": -0.39, "r²SCAN+rVV10": -0.31, "optB88-vdW": -0.34, "RPBE": -0.39, "range": "0.08 eV, 22% of their mean size (0.08 eV without RPBE)", "signs": "agree"}, "rates": {"about": "By transition-state theory, at kT/h over the highest in free energy of the top and the two sides, with no tunnelling, diffusion or count of equivalent paths. Where two fragments meet, a constant is per site, and is to be multiplied by both coverages. The adsorbate's atoms vibrate harmonically on a rigid slab, with imaginary modes and those under 50 cm⁻¹ raised to that, which understates the entropy of what is loosely bound.", "°C": [200, 300, 400], "forward": {"rev-vdW-DF2_zero_point_change_to_the_top_eV": -0.04, "rev-vdW-DF2_prefactor_over_the_top_at_300_°C_per_s": "3.5e+12", "log10_rate_constant_per_s": {"rev-vdW-DF2": [6.1, 7.3, 8.1], "r²SCAN+rVV10": [4.9, 6.3, 7.3], "optB88-vdW": [6.1, 7.2, 8.1], "RPBE": [5.1, 6.4, 7.4], "range": [1.2, 1.0, 0.8], "range_without_RPBE": [1.2, 1.0, 0.8]}}, "backward": {"rev-vdW-DF2_zero_point_change_to_the_top_eV": -0.01, "rev-vdW-DF2_prefactor_over_the_top_at_300_°C_per_s": "2.5e+12", "log10_rate_constant_per_s": {"rev-vdW-DF2": [1.6, 3.5, 4.8], "r²SCAN+rVV10": [1.2, 3.2, 4.6], "optB88-vdW": [2.0, 3.8, 5.1], "RPBE": [0.6, 2.7, 4.1], "range": [1.4, 1.1, 1.0], "range_without_RPBE": [0.8, 0.6, 0.5]}}}, "in_rev-vdW-DF2": {"apart": {"PF2*": "P to 1 Mo and 1 Si", "F*": "F to 1 Si", "PF*": "P to 2 Mo and 3 Si"}, "along_the_path": {"before": {"eV_against_the_top_on_the_structures_mesh": -0.63, "parting_P2–F3_Å": 1.61, "bonded": "P to 1 Mo and 1 Si"}, "top": {"eV_against_the_top_on_the_structures_mesh": 0.0, "parting_P2–F3_Å": 1.91, "bonded": "P to 1 Mo and 1 Si; F to 1 Si"}, "after": {"eV_against_the_top_on_the_structures_mesh": -0.73, "parting_P2–F3_Å": 3.2, "bonded": "P to 1 Mo and 1 Si; F to 1 Si"}}, "at_the_top": {"bonds_to_the_slab_Å": {"P2–Si(s)": [2.27], "P2–Mo(s)": [2.34], "F3–Si(s)": [2.01]}, "own_bonds_Å": {"F1–P2": 1.6, "P2–F3": 1.91}, "bader_charge_e": -0.92, "bader_charges_e": {"F1": -0.79, "P2": 0.66, "F3": -0.79}, "work_function_eV": {"clean": 5.07, "with_it": 5.03}, "d_band_centre_of_the_bonded_atoms_when_clean_eV": -0.1, "largest_move_of_a_slab_atom_Å": 1.0, "wavenumbers_cm-1": "241i 125 153 169 207 247 377 396 787", "structure_Å": "F1 0.00 0.00 2.25; P2 -0.37 -0.26 0.71; F3 0.11 -2.09 0.99; Mo(s) 0.50 0.80 -1.17; Si(s) -2.54 -0.79 0.31; Si(s) -0.33 -3.25 -0.59"}}, "doubts": ["Some of these results are doubtful; see the notes after them."], "notes_on_the_results": {"doubts": ["PF2* moves an atom of the slab by 0.86 Å, so it doesn't simply lie on the face as that was cut.", "The top moves an atom of the slab by 1.0 Å, so it doesn't simply lie on the face as that was cut."]}, "run_times": ["a search for a fragment's poses with the learned potential PET-MAD (63 atoms): 319 s on 16 vCPUs (AMD EPYC).", "a search for a step's saddles with the learned potential PET-MAD (63 atoms): 831 s on 16 vCPUs (Intel Xeon).", "rev-vdW-DF2 search for a saddle and its ends in our DFT code, with the learned potential PET-MAD choosing the steps (63 atoms): 463 s on 16 vCPUs (Intel Xeon).", "rev-vdW-DF2 relaxation of a slab in our DFT code (60 atoms): 35 s on 16 vCPUs (Intel Xeon).", "rev-vdW-DF2 single point on a slab in our DFT code, with a search for lower electronic states, 3 runs (60 to 63 atoms): 17 to 202 s each on 16 vCPUs (AMD EPYC).", "r²SCAN+rVV10 single point on a slab in our DFT code, with a search for lower electronic states, 2 runs (60 to 63 atoms): 61 to 117 s each on 16 vCPUs (AMD EPYC, Intel Xeon).", "optB88-vdW single point on a slab in our DFT code, with a search for lower electronic states, 2 runs (60 to 63 atoms): 26 to 101 s each on 16 vCPUs (AMD EPYC, Intel Xeon).", "RPBE single point on a slab in our DFT code, with a search for lower electronic states, 2 runs (60 to 63 atoms): 34 to 173 s each on 16 vCPUs (Intel Xeon).", "searches for saddles and their ends with a learned potential, and not DFT (63 atoms): 23 s on one shared H100.", "rev-vdW-DF2 force constants of an adsorbate by finite differences in our DFT code (63 atoms): 160 s on 16 vCPUs (Intel Xeon)."]}